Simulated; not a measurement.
{"formula": "Ba3TiMoO8", "space_group": "R3m", "property": "dielectric response", "method": {"name": "r²SCAN perturbation theory, at 0 K", "program": "dft"}, "notes": ["The indices and the reflectance, at normal incidence, hold well below the gap and above the vibrations, and the polarisability is by Clausius and Mossotti's relation. A single permittivity is a mean over directions, and the single index and the reflectance follow from the mean electronic permittivity. The principal indices are listed lowest first, and the birefringence is their spread.", "Tensors have x along a and y in the plane of a and b, and a Born tensor is that of the atom at its site's listed position, with a row for each direction of the field. An element's sites are numbered in the structure's order.", "The listed frequencies are harmonic, at Γ and transverse, with each degenerate set given once, and a negative one is imaginary. Stability away from Γ wasn't calculated.", "The remaining notes are on the crystal's structure and ground state.", "In a wide-gap oxide of Ti, V, Nb, Ta, Mo or W, the gap in r²SCAN is typically 0 to 15% below the measured edge of absorption, by our tests."], "structure": {"cell": {"a": 5.944, "c": 21.41}, "sites": [["Ba", "3a", 0, 0, 0], ["Ba", "3a", 0, 0, 0.1879], ["Ba", "3a", 0, 0, 0.4036], ["Ti", "3a", 0, 0, 0.7929], ["Mo", "3a", 0, 0, 0.6058], ["O", "3a", 0, 0, 0.5238], ["O", "3a", 0, 0, 0.8774], ["O", "9b", 0.1649, 0.8351, 0.7623], ["O", "9b", 0.1705, 0.8295, 0.2991]], "relaxed_in": "r²SCAN", "starting_structure": "a calculated one from the Alexandria database"}, "values": {"static_permittivity": null, "electronic_permittivity": 3.65, "ionic_permittivity": null, "refractive_index": 1.91, "principal_refractive_indices": [1.902, 1.902, 1.927], "birefringence": 0.025, "reflectance_below_the_gap": 0.098, "electronic_polarisability_Å3_per_formula_unit": 24.5, "static_permittivity_tensor": null, "electronic_permittivity_tensor": [[3.62, 0, 0], [0, 3.62, 0], [0, 0, 3.71]], "born_charges_e": [{"site": "Ba1", "mean": 2.97, "tensor": [[2.54, 0, 0], [0, 2.54, 0], [0, 0, 3.85]]}, {"site": "Ba2", "mean": 2.7, "tensor": [[2.79, 0, 0], [0, 2.79, 0], [0, 0, 2.54]]}, {"site": "Ba3", "mean": 3.01, "tensor": [[2.92, 0, 0], [0, 2.92, 0], [0, 0, 3.19]]}, {"site": "Ti", "mean": 3.28, "tensor": [[3.22, 0, 0], [0, 3.22, 0], [0, 0, 3.38]]}, {"site": "Mo", "mean": 3.95, "tensor": [[3.87, 0, 0], [0, 3.87, 0], [0, 0, 4.13]]}, {"site": "O1", "mean": -1.73, "tensor": [[-0.88, 0, 0], [0, -0.88, 0], [0, 0, -3.42]]}, {"site": "O2", "mean": -2.08, "tensor": [[-1.29, 0, 0], [0, -1.29, 0], [0, 0, -3.65]]}, {"site": "O3", "mean": -2.25, "tensor": [[-2.84, 0.73, 0.47], [0.73, -1.99, -0.27], [0.54, -0.31, -1.92]]}, {"site": "O4", "mean": -1.79, "tensor": [[-2.39, 0.73, 0.57], [0.73, -1.55, -0.33], [0.61, -0.35, -1.42]]}], "infrared_active_frequencies_cm-1": [12, 66, 99, 103, 110, 137, 145, 158, 164, 182, 291, 312, 330, 330, 344, 406, 680, 703, 775, 822, 863, 930], "permittivity_that_each_adds": null, "other_optical_frequencies_cm-1": [-90, 119], "highest_polar_longitudinal_frequency_cm-1": 941}, "ground_state": {"method": "r²SCAN", "program": "dft", "energy_above_hull_meV_per_atom": 21, "magnetic_order": "none"}, "notes_on_the_results": {"notes": ["The static permittivity is too unsure to count as a result. A vibration at Γ is imaginary, at 90i cm⁻¹, so in r²SCAN the crystal would distort, unless zero-point motion or heat holds it. The ions' response holds only at a minimum. Moving the atoms along the vibration at 90i cm⁻¹ would lower the space group to R3. As calculated, the static permittivity would be 89.6 in the plane of a and b and 10.0 along c, with a mean of 63.1.", "The lowest optical vibration's kinetic energy is 100% O, and the highest one's 99% O.", "By site, the lowest vibration's kinetic energy is 99% O3."], "on_the_method": {"known_error": "In our tests against measurements, in r²SCAN, electronic permittivities under 5, in transition metals' compounds, were typically 10% off (4 crystals)."}}, "run_times": {"this_property": ["r²SCAN DFPT Γ-point phonons, permittivity and Born charges with their ground state (13 atoms, 50 k-points, further k-points of its own for the field's response): 22 s on 16 vCPUs (AMD EPYC)."]}}